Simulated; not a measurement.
{"formula": "ZnBeSe2", "space_group": "I-42d", "property": "lattice thermal conductivity", "of": {"temperature_K": 300}, "method": {"name": "the phonons' Boltzmann equation with three-phonon, four-phonon and isotope scattering, and wave-like tunnelling between branches, on forces from r²SCAN", "program": "The DFT code, phono3py 4.13 and FourPhonon 1.3, with our own scripts for the force constants", "known_error": "In our test of r²SCAN near 300 K on 44 crystals that are bonded in three dimensions, it lay typically 13% above single crystals' measured values and 50% above polycrystals', and one in ten was off by a factor of 2."}, "notes": ["Zn and Be are ordered here on sites with like surroundings, over which a real sample may mix them at random. The conductivity is the ordered model's. Scattering by disorder is left out, so the disordered alloy's may be several times lower, above all where it mixes unlike masses.", "The conductivity is a mean over directions, for the perfect lattice as it is at 0 K, whether or not that survives to this temperature.", "The force constants were fitted to the forces in 140 randomly displaced supercells, with Born charges found by perturbation theory with r²SCAN.", "The strongest bonds set the cubic forces' share, which says little of a loosely held atom.", "The carriers' medians are weighted by the heat that each mode carries, and that of the free path needn't be the product of the other two. These medians follow whichever modes still carry the heat, so more scattering can raise them.", "Branches are counted from the lowest at each wavevector.", "The phonons' mesh has 1,210 wavevectors, and a listed mode's share of the heat is that of all its equivalent wavevectors together. The modes nearest Γ also stand for the longer waves that the mesh misses, so their shares, and those of the lowest frequencies, depend on the mesh.", "Tunnelling between branches is in the conductivity, and is left out of the shares of the heat and of the medians.", "The grains' walls are taken to scatter every phonon. The values by axis within one grain have the bulk crystal's tunnelling.", "Wavevectors q are in the reciprocal axes of the conventional cell.", "The remaining notes are on the crystal's structure and ground state.", "The gap in r²SCAN is typically 20 to 30% too narrow, by our tests."], "structure": {"cell": {"a": 5.434, "c": 10.711}, "sites": [["Zn", "4a", 0, 0, 0], ["Be", "4b", 0, 0, 0.5], ["Se", "8d", 0.2815, 0.25, 0.125]], "relaxed_in": "r²SCAN", "starting_structure": "a calculated one, made by putting other elements into a structure from the Materials Project or the Crystallography Open Database and relaxing it with the learned potential PET-OMat"}, "values": {"conductivity_W_per_m_K": 18, "conductivity_by_axis_W_per_m_K": {"a": 18, "b": 18, "c": 18}, "isotopically_pure_conductivity_W_per_m_K": 19, "conductivity_in_100_nm_grains_W_per_m_K": 7.2, "conductivity_by_axis_within_one_100_nm_grain_W_per_m_K": {"a": 7.5, "b": 7.5, "c": 6.8}, "frequency_below_which_heat_is_carried_in_100_nm_grains_cm-1": {"50%": 70, "90%": 174}, "percent_of_heat_by_the_lowest_three_branches_in_100_nm_grains": 61, "lattice_thermal_diffusivity_mm2_per_s": 9.7, "isochoric_heat_capacity_MJ_per_m3_K": 1.84, "heat_carriers": {"median_free_path_nm": 170, "median_speed_km_per_s": 2.6, "median_lifetime_ps": 61, "percent_of_heat_capacity_that_carries_half_the_heat": 0.92}, "frequency_below_which_heat_is_carried_cm-1": {"50%": 50, "90%": 142}, "percent_of_heat_by_frequency_cm-1": {"0 to 20": 9, "20 to 40": 28, "40 to 60": 25, "60 to 80": 19, "80 to 100": 5, "100 to 120": 2, "120 to 140": 2, "140 to 160": 3, "160 to 180": 3, "over 180": 4}, "percent_of_heat_by_branch": {"1": 33, "2": 24, "3": 25, "4": 1, "5": 3, "6": 1, "7 to 24": 13}, "modes_that_carry_the_most_heat": [{"branch": 3, "at": "q = (1/11, 0, 0)", "equivalent_wavevectors": 4, "frequency_cm-1": 26, "speed_km_per_s": 4.7, "lifetime_ps": 330, "percent_of_heat": 6.3}, {"branch": 3, "at": "q = (0, 0, 1/5)", "equivalent_wavevectors": 2, "frequency_cm-1": 29, "speed_km_per_s": 4.5, "lifetime_ps": 350, "percent_of_heat": 3.6}, {"branch": 3, "at": "q = (1/11, 0, 1/5)", "equivalent_wavevectors": 8, "frequency_cm-1": 43, "speed_km_per_s": 4.9, "lifetime_ps": 85, "percent_of_heat": 3.2}, {"branch": 1, "at": "q = (1/11, 0, 1/5)", "equivalent_wavevectors": 8, "frequency_cm-1": 20, "speed_km_per_s": 2.3, "lifetime_ps": 340, "percent_of_heat": 2.9}, {"branch": 2, "at": "q = (1/11, 0, 0)", "equivalent_wavevectors": 4, "frequency_cm-1": 18, "speed_km_per_s": 3.1, "lifetime_ps": 270, "percent_of_heat": 2.3}, {"branch": 1, "at": "q = (1/11, 0, 0)", "equivalent_wavevectors": 4, "frequency_cm-1": 17, "speed_km_per_s": 3.1, "lifetime_ps": 250, "percent_of_heat": 2.1}, {"branch": 2, "at": "q = (1/11, 1/11, 1/5)", "equivalent_wavevectors": 8, "frequency_cm-1": 27, "speed_km_per_s": 2.6, "lifetime_ps": 220, "percent_of_heat": 2.0}, {"branch": 3, "at": "q = (1/11, 1/11, 0)", "equivalent_wavevectors": 4, "frequency_cm-1": 40, "speed_km_per_s": 5.0, "lifetime_ps": 91, "percent_of_heat": 1.7}], "heat_capacity_weighted_anharmonic_linewidth_percent_of_frequency": 0.55, "cubic_forces_at_classical_thermal_displacements_percent_of_harmonic": 18, "four_phonon_percent_of_heat_carrying_phonons_scattering": 8, "tunnelling_percent_of_conductivity": 1}, "ground_state": {"method": "r²SCAN", "program": "dft", "energy_above_hull_meV_per_atom": 10, "magnetic_order": "none"}, "notes_on_the_results": {"notes": ["The conductivity would be 10% higher without four-phonon scattering, and 1% lower in the relaxation-time approximation.", "Our own correction for the longest sound waves, which phono3py's mesh samples poorly, gives 13% of the conductivity.", "By the fitted force constants, the lowest optical mode at Γ is 91 cm⁻¹, moving the atoms mostly perpendicular to c, with 54% of its kinetic energy on Zn and 45% on Se; and the lowest mode of the waves that double the cell, at q = (1/2, 1/2, 0), is 69 cm⁻¹, with 50% of its kinetic energy on Se and 49% on Zn.", "A separate calculation of its harmonic spectrum, by frozen waves, found no imaginary mode at its own wavevectors."]}, "run_times": {"this_property": ["Drawing of randomly displaced supercells: 1 s on 4 vCPUs (AMD EPYC).", "r²SCAN single point, 70 runs: from 8 s (40 atoms, 9 k-points) to 22 s (40 atoms, 24 k-points) on 16 vCPUs, summing to 14 min.", "r²SCAN single point, 74 runs: from 15 s (24 atoms, 18 k-points) to 31 s (32 atoms, 12 k-points) on 4 vCPUs (AMD EPYC), summing to 27 min.", "r²SCAN DFPT permittivity and Born charges with their ground state (8 atoms, 75 k-points, further k-points of its own for the field's response): 22 s on 4 vCPUs (AMD EPYC).", "phono3py and FourPhonon, phonon Boltzmann transport with three-phonon scattering and randomly sampled four-phonon processes, after a fit of force constants to given forces (8 atoms, 1,210 three-phonon q-points): 3.1 min on 16 vCPUs (AMD EPYC).", "Together these used 6.4 vCPU-hours."]}}